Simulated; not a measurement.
{"title": "Ligand's swap with surface hydrogen, on Ge(100)-(2×1), with one H on each dimer atom: SiH₂Cl₂ swaps Cl for the hydrogen of Ge–H", "sort": "ligand's swap with surface hydrogen", "process": "Steps of this sort occur in area-selective deposition. These molecules and this surface are one of many combinations that were calculated for comparison, and need not be a working process.", "equation": "Ge–H* + SiH₂Cl₂ → Ge–Cl* + SiH₃Cl", "notation": "A star marks what is bound to the surface.", "surface": "Ge(100)-(2×1), with one H on each dimer atom", "molecules": ["SiH₂Cl₂, dichlorosilane (DCS)"], "series": [{"series": "on several surfaces: SiH₂Cl₂ swaps Cl for the hydrogen of X–H", "what_changes": "the surface", "here": "Ge(100)-(2×1), with one H on each dimer atom"}, {"series": "on Ge(100)-(2×1), with one H on each dimer atom: SiH₂L₂ swaps L for the hydrogen of Ge–H", "what_changes": "the ligand L", "here": "Cl"}, {"series": "on Ge(100)-(2×1), with one H on each dimer atom: a precursor of Si swaps Cl for the hydrogen of Ge–H", "what_changes": "the rest of the precursor", "here": "SiH₂Cl₂"}], "method": {"slab": "The slab was cut from the bulk crystal, with 7 atomic layers and an H-capped back. The lowest 2 layers and their H are held. The cell has r²SCAN+rVV10's own lattice constants. For this record DFT relaxed all but the 32 held atoms of the slab's 80 (Ge₅₆H₂₄), in a periodic cell of 11.31 by 11.31 Å at 90° (1.28 nm²) that is 27.5 Å high.", "dft": "Plane-wave PAW DFT in our DFT code, with a cutoff of 510 eV (around which the plane waves fade out), a 2×2 mesh of k-points shifted from Γ by 0.5 and 0.5 of a step, Gaussian smearing of 0.01 eV and a dipole correction. Each gas is one molecule in a box, at the same cutoff. Structures were converged on r²SCAN+rVV10's own forces, to 0.03 eV/Å unless a doubt says otherwise, by our optimiser, in which a learned potential only chooses the next point. Each energy is then a single point with a search for lower electronic states, magnetic ones included. The values in HSE06-D3(BJ), rev-vdW-DF2, RPBE and ωB97M-V are such single points on r²SCAN+rVV10's structures, and not those methods' own minima or saddles. RPBE has no dispersion term, so can put a state that dispersion binds, as it does a large adsorbed molecule, far too high.", "search": "Paths were searched with the potential PET-MAD (PET-MAD-S 1.6, learned from r²SCAN without spin), with D3(BJ) added. From 2 choices of reacting atoms it relaxed 224 poses with the bonds half made, tried to climb from 32 of them to saddles, and drove the bonds from 20 other starts, and found 25 paths, repeats included. A second learned potential made 173 further searches for saddles and relaxed 200 poses of the adsorbed gas. 6 of the lowest paths were then tried in DFT. The record gives one that runs downhill from the gas if there is one, and otherwise the lowest, preferring those without side reactions. Each saddle has a negative curvature in DFT, and was followed down on both sides. A lower path, or another reaction altogether, may exist. Any barrier between the gas and the path's start wasn't searched for in DFT.", "clusters": "A value “on a cluster” is the slab's in ωB97M-V, plus the named method's less ωB97M-V's on H12Cl2Ge4Si, which is cut from each structure around the reacting atoms, with H on its 8 cut bonds. A gas is its own cluster. Those runs are our DFT code's, all-electron and scalar-relativistic, with the functionals in x2c-TZVPPall with added diffuse functions, and with no counterpoise correction. CCSD(T) is on restricted Hartree–Fock orbitals, with a frozen core and frozen natural orbitals, in x2c-TZVPPall, and MP2 adds the step to x2c-QZVPPall with diffuse functions, without extrapolating. Whatever the cluster leaves out, such as most of a molecule's binding by dispersion, stays the hybrid's. As a test of the cut, the change from r²SCAN+rVV10 to ωB97M-V in the barrier differs by 0.03 eV between cluster and slab, or 2% of that value.", "zero_point_terms": "They are harmonic, from the vibrations of 11 atoms at and around the reacting bonds, with all the others held. Each is for r²SCAN+rVV10's own states, and needn't suit a method whose value is between others.", "warnings": "The optimiser's points go through the program's interface for dynamics, which can warn of a trajectory's energy whenever the search jumps to an unrelated structure. A real change of electronic state at a given structure shows against its single point, and is then listed as a doubt."}, "known_errors": ["This sort of step hasn't been checked against measurements. Where 17 of our saddles' energies from the gas were set against experiments, mostly for small molecules on silicon and metals, r²SCAN+rVV10 was off by 0.38 eV on average (70% of their mean size), and too low in 16. On the same structures the error was 0.30 eV (55%) in rev-vdW-DF2, 0.28 eV (51%) in RPBE.", "In 97 random steps of this kind, searched with one potential, a second search with twice the tries found a path more than 0.1 eV lower, or one with no barrier, in 16, where barriers averaged 0.9 eV. Three slower ones hadn't ended, and neither search can find a mechanism that wasn't among its routes.", "On our structures, mostly of non-metals, VASP's single points repeated 133 of r²SCAN+rVV10's barriers to 0.008 eV on average (1% of their mean size), and 159 reaction energies to 0.012 eV (1%). A finer k-mesh moved such values by under 0.01 eV on average (under 1%), and by 0.17 eV at most.", "Energies are electronic ones, extrapolated to no smearing, with no zero-point, thermal or entropy terms and no spin–orbit coupling. They hold for this slab and coverage, and the slab's size wasn't varied for this case."], "reacting_bonds": {"site_and_mechanism": "at a GeH bonded to three Ge", "bonds_to_form": ["Ge50–Cl84", "Si81–H74"], "bonds_to_break": ["Ge50–H74"], "bonds_free_to_break_or_stay": ["Si81–Cl84"]}, "outcome": "One saddle was found on the path.", "values": [{"quantity": "barrier", "definition": "The energy of the saddle less that of the path's start.", "eV": {"r²SCAN+rVV10": 1.34, "CCSD(T) on a cluster": 1.64, "HSE06-D3(BJ)": 1.33, "rev-vdW-DF2": 1.16, "RPBE": 1.44, "ωB97M-V": 1.51}, "agreement": "The slab's 4 methods with dispersion span 0.35 eV, or 26% of r²SCAN+rVV10's value.", "zero_point_term_to_add_eV": {"r²SCAN+rVV10": -0.02}}, {"quantity": "saddle's energy from the gas", "definition": "The energy of the saddle less that of the reactants apart. It's negative where the saddle lies below the gas's level.", "eV": {"r²SCAN+rVV10": 1.05, "CCSD(T) on a cluster": 1.28, "HSE06-D3(BJ)": 0.9, "rev-vdW-DF2": 0.9, "RPBE": 1.69, "ωB97M-V": 1.15}, "agreement": "The slab's 4 methods with dispersion agree on the sign, and span 0.25 eV, or 24% of r²SCAN+rVV10's value. RPBE, without dispersion, has the same sign as r²SCAN+rVV10.", "zero_point_term_to_add_eV": {"r²SCAN+rVV10": 0.0}}, {"quantity": "reverse barrier", "definition": "The energy of the saddle less that of the path's end.", "eV": {"r²SCAN+rVV10": 1.15, "CCSD(T) on a cluster": 1.4, "HSE06-D3(BJ)": 1.17, "rev-vdW-DF2": 1.07, "RPBE": 1.39, "ωB97M-V": 1.3}, "agreement": "The slab's 4 methods with dispersion span 0.23 eV, or 20% of r²SCAN+rVV10's value.", "zero_point_term_to_add_eV": {"r²SCAN+rVV10": -0.01}}, {"quantity": "largest rise", "definition": "Each method's own largest rise from one state to a later one, between the reactants and the products, among the states that it calculated. In r²SCAN+rVV10 it's from the path's start to the saddle.", "eV": {"r²SCAN+rVV10": 1.34, "CCSD(T) on a cluster": 1.64, "HSE06-D3(BJ)": 1.33, "rev-vdW-DF2": 1.16, "RPBE": 1.69, "ωB97M-V": 1.51}, "agreement": "The slab's 4 methods with dispersion span 0.35 eV, or 26% of r²SCAN+rVV10's value.", "zero_point_term_to_add_eV": {"r²SCAN+rVV10": -0.02}}, {"quantity": "adsorption energy", "definition": "The energy of the path's start less that of the reactants apart. It's negative where the gas binds, before it reacts. Only places near the reacting sites were searched.", "eV": {"r²SCAN+rVV10": -0.29, "CCSD(T) on a cluster": -0.36, "HSE06-D3(BJ)": -0.44, "rev-vdW-DF2": -0.26, "RPBE": 0.26, "ωB97M-V": -0.37}, "agreement": "The slab's 4 methods with dispersion agree on the sign, and span 0.18 eV, or 62% of r²SCAN+rVV10's value. RPBE, without dispersion, has the opposite sign to r²SCAN+rVV10.", "zero_point_term_to_add_eV": {"r²SCAN+rVV10": 0.02}}, {"quantity": "reaction energy", "definition": "The energy of the products apart less that of the reactants apart. It's negative where the step releases energy. The surface after was relaxed from this path's end, and may not be in its lowest form.", "eV": {"r²SCAN+rVV10": 0.17, "CCSD(T) on a cluster": 0.19, "HSE06-D3(BJ)": 0.11, "rev-vdW-DF2": 0.09, "RPBE": 0.16, "ωB97M-V": 0.18}, "agreement": "The slab's 4 methods with dispersion agree on the sign, and span 0.09 eV, or 53% of r²SCAN+rVV10's value. RPBE, without dispersion, has the same sign as r²SCAN+rVV10.", "zero_point_term_to_add_eV": {"r²SCAN+rVV10": -0.01}}, {"quantity": "reaction energy before anything leaves", "definition": "The energy of the path's end less that of the reactants apart.", "eV": {"r²SCAN+rVV10": -0.1, "CCSD(T) on a cluster": -0.12, "HSE06-D3(BJ)": -0.27, "rev-vdW-DF2": -0.17, "RPBE": 0.3, "ωB97M-V": -0.15}, "agreement": "The slab's 4 methods with dispersion agree on the sign, and span 0.17 eV. RPBE, without dispersion, has the opposite sign to r²SCAN+rVV10.", "zero_point_term_to_add_eV": {"r²SCAN+rVV10": 0.02}}, {"quantity": "desorption energy of what leaves", "definition": "The energy of the products apart less that of the path's end. It includes the surface's relaxation afterwards, and no barrier to it was searched for.", "eV": {"r²SCAN+rVV10": 0.27, "CCSD(T) on a cluster": 0.32, "HSE06-D3(BJ)": 0.38, "rev-vdW-DF2": 0.26, "RPBE": -0.14, "ωB97M-V": 0.33}, "agreement": "The slab's 4 methods with dispersion agree on the sign, and span 0.12 eV, or 44% of r²SCAN+rVV10's value. RPBE, without dispersion, has the opposite sign to r²SCAN+rVV10.", "zero_point_term_to_add_eV": {"r²SCAN+rVV10": -0.03}}], "rate_constants": {"about": "log₁₀ of rates in s⁻¹ over one saddle at one site, by harmonic transition-state theory. Each takes its method's energies, and r²SCAN+rVV10's quantum vibrations of the atoms that the zero-point terms cover, with those under 50 cm⁻¹ raised to that. The spread is that of the methods with dispersion. It isn't the whole error, since tunnelling, other paths, anharmonic motion and the other atoms' entropy are left out. None is given where a barrier is too low for the theory, or from a molecule that the method binds by under 3kT. They haven't been checked against measurements, and aren't rates of growth or etching.", "tables": [{"of": "From the gas over the saddle. It's for a free site and an ideal gas at 1 Torr, and holds while adsorbed molecules mostly desorb again. None is given where they would mostly fill the site.", "rates": [{"celsius": 100, "log10_per_second": {"r²SCAN+rVV10": -13.4, "CCSD(T) on a cluster": -16.6, "HSE06-D3(BJ)": -11.3, "rev-vdW-DF2": -11.4, "RPBE": -22.1, "ωB97M-V": -14.7}, "spread_in_decades": 5.3}, {"celsius": 200, "log10_per_second": {"r²SCAN+rVV10": -10.2, "CCSD(T) on a cluster": -12.7, "HSE06-D3(BJ)": -8.6, "rev-vdW-DF2": -8.6, "RPBE": -17.1, "ωB97M-V": -11.3}, "spread_in_decades": 4.1}, {"celsius": 300, "log10_per_second": {"r²SCAN+rVV10": -8.1, "CCSD(T) on a cluster": -10.1, "HSE06-D3(BJ)": -6.7, "rev-vdW-DF2": -6.8, "RPBE": -13.8, "ωB97M-V": -9.0}, "spread_in_decades": 3.4}, {"celsius": 400, "log10_per_second": {"r²SCAN+rVV10": -6.6, "CCSD(T) on a cluster": -8.3, "HSE06-D3(BJ)": -5.4, "rev-vdW-DF2": -5.5, "RPBE": -11.4, "ωB97M-V": -7.3}, "spread_in_decades": 2.9}]}, {"of": "From the path's start over the saddle. The molecule can desorb instead, so this doesn't rank gases by how readily they react.", "rates": [{"celsius": 100, "log10_per_second": {"r²SCAN+rVV10": -5.6, "CCSD(T) on a cluster": -9.6, "HSE06-D3(BJ)": -5.5, "rev-vdW-DF2": -3.2, "RPBE": null, "ωB97M-V": -7.9}, "spread_in_decades": 6.4}, {"celsius": 200, "log10_per_second": {"r²SCAN+rVV10": -1.8, "CCSD(T) on a cluster": -5.0, "HSE06-D3(BJ)": -1.7, "rev-vdW-DF2": 0.1, "RPBE": null, "ωB97M-V": -3.6}, "spread_in_decades": 5.1}, {"celsius": 300, "log10_per_second": {"r²SCAN+rVV10": 0.7, "CCSD(T) on a cluster": -1.9, "HSE06-D3(BJ)": 0.8, "rev-vdW-DF2": 2.3, "RPBE": null, "ωB97M-V": -0.8}, "spread_in_decades": 4.2}, {"celsius": 400, "log10_per_second": {"r²SCAN+rVV10": 2.5, "CCSD(T) on a cluster": 0.2, "HSE06-D3(BJ)": 2.5, "rev-vdW-DF2": 3.8, "RPBE": null, "ωB97M-V": 1.2}, "spread_in_decades": 3.6}]}, {"of": "Backwards from the path's end over the saddle. The molecule can desorb instead, so this doesn't rank gases by how readily they react.", "rates": [{"celsius": 100, "log10_per_second": {"r²SCAN+rVV10": -3.5, "CCSD(T) on a cluster": -6.9, "HSE06-D3(BJ)": -3.7, "rev-vdW-DF2": -2.4, "RPBE": null, "ωB97M-V": -5.5}, "spread_in_decades": 4.5}, {"celsius": 200, "log10_per_second": {"r²SCAN+rVV10": -0.3, "CCSD(T) on a cluster": -3.0, "HSE06-D3(BJ)": -0.4, "rev-vdW-DF2": 0.6, "RPBE": null, "ωB97M-V": -1.8}, "spread_in_decades": 3.6}, {"celsius": 300, "log10_per_second": {"r²SCAN+rVV10": 1.8, "CCSD(T) on a cluster": -0.4, "HSE06-D3(BJ)": 1.7, "rev-vdW-DF2": 2.6, "RPBE": null, "ωB97M-V": 0.6}, "spread_in_decades": 3.0}, {"celsius": 400, "log10_per_second": {"r²SCAN+rVV10": 3.3, "CCSD(T) on a cluster": 1.4, "HSE06-D3(BJ)": 3.2, "rev-vdW-DF2": 3.9, "RPBE": null, "ωB97M-V": 2.2}, "spread_in_decades": 2.5}]}]}, "notes": ["A separate search over sites and conformers found no product of this equation alone that lies more than 0.05 eV below this path's."], "states": {"about": "All of these are r²SCAN+rVV10's, unless a key names another method. An atom's number is its place in the cell, and a bonded neighbour is any atom within about 1.3 times the sum of the covalent radii, which at a saddle can be a mere contact. Energies count from the surface before the step, with any arriving gas far away. An imaginary wavenumber is from DFT's curvature along a direction that the optimiser's model gave, so its size is a lower limit. Stiff vibrations are the harmonic ones above 1300 cm⁻¹, of the atoms around the reacting bonds alone. Bader's charges are left out where their basins were doubtful, and on a slab with covalent bonds between like atoms, where their signs can mislead. Löwdin's are on another scale, and are too positive by the electrons that their orbitals miss, as their mean shows. A slab's gap and edges are those of the whole thin slab at its k-points, surface states and underside included, so they aren't the material's own. Those points omit Γ, so they can overstate even the slab's gap, and serve only to compare states. Where a molecule has no bound empty level, its LUMO is a state of its box. The dipole is the whole cell's, and is positive where its positive end is on top.", "in_order": [{"state": "the surface before the step", "is": "a minimum", "lengths_Å": {"Ge50–H74": 1.54}, "stiff_vibrations_per_cm": [2048, 2056], "bonded_neighbours_Å": {"Ge50": "H74 1.54, Ge42 2.45, Ge47 2.45, Ge53 2.50", "H74": "Ge50 1.54"}, "loewdin_charges_e": {"Ge50": 0.1, "H74": -0.02, "mean of all atoms": 0.03}, "gap_eV": {"r²SCAN+rVV10": 1.39, "HSE06-D3(BJ)": 1.79}, "band_edges_from_the_vacuum_eV": {"r²SCAN+rVV10": {"highest_filled": -4.93, "lowest_empty": -3.54}, "HSE06-D3(BJ)": {"highest_filled": -5.11, "lowest_empty": -3.32}}, "dipole_e_Å": -0.01}, {"state": "the arriving gas", "is": "a molecule of SiH₂Cl₂", "lengths_Å": {"Si81–Cl84": 2.04}, "stiff_vibrations_per_cm": [2266, 2280], "bonded_neighbours_Å": {"Si81": "H83 1.47, H82 1.47, Cl84 2.04, Cl85 2.04", "Cl84": "Si81 2.04"}, "loewdin_charges_e": {"Si81": 0.97, "Cl84": -0.24, "mean of all atoms": 0.07}, "homo_lumo_gap_eV": {"r²SCAN+rVV10": 7.38, "HSE06-D3(BJ)": 8.02}}, {"state": "the path's start", "is": "a minimum", "energy_eV": -0.29, "lengths_Å": {"Ge50–Cl84": 4.45, "Si81–H74": 2.88, "Ge50–H74": 1.53, "Si81–Cl84": 2.04}, "stiff_vibrations_per_cm": [2054, 2096, 2248, 2278], "bonded_neighbours_Å": {"Ge50": "H74 1.53, Ge42 2.45, Ge47 2.45, Ge53 2.49", "H74": "Ge50 1.53", "Si81": "H83 1.47, H82 1.48, Cl84 2.04, Cl85 2.05", "Cl84": "Si81 2.04"}, "loewdin_charges_e": {"Ge50": 0.1, "H74": -0.03, "Si81": 0.93, "Cl84": -0.23, "mean of all atoms": 0.03}, "gap_eV": {"r²SCAN+rVV10": 1.39, "HSE06-D3(BJ)": 1.79}, "dipole_e_Å": -0.1}, {"state": "the saddle", "is": "a saddle", "energy_eV": 1.05, "lengths_Å": {"Ge50–Cl84": 2.73, "Si81–H74": 1.54, "Ge50–H74": 1.87, "Si81–Cl84": 2.48}, "angles_deg": {"H74–Ge50–Cl84": 66, "Si81–Cl84–Ge50": 72, "Ge50–H74–Si81": 127, "Cl84–Si81–H74": 77}, "imaginary_wavenumber_per_cm": 132, "stiff_vibrations_per_cm": [1822, 2091, 2251, 2298], "bonded_neighbours_Å": {"Ge50": "H74 1.87, Ge47 2.46, Ge42 2.49, Ge53 2.50, Cl84 2.73", "H74": "Si81 1.54, Ge50 1.87", "Si81": "H83 1.47, H82 1.47, H74 1.54, Cl85 2.15, Cl84 2.48", "Cl84": "Si81 2.48, Ge50 2.73"}, "loewdin_charges_e": {"Ge50": 0.29, "H74": -0.1, "Si81": 0.83, "Cl84": -0.42, "mean of all atoms": 0.03}, "gap_eV": {"r²SCAN+rVV10": 1.25, "HSE06-D3(BJ)": 1.64}, "dipole_e_Å": -0.35}, {"state": "the path's end", "is": "a minimum", "energy_eV": -0.1, "lengths_Å": {"Ge50–Cl84": 2.21, "Si81–H74": 1.48, "Ge50–H74": 4.12, "Si81–Cl84": 3.26}, "stiff_vibrations_per_cm": [2069, 2223, 2262, 2274], "bonded_neighbours_Å": {"Ge50": "Cl84 2.21, Ge47 2.45, Ge42 2.45, Ge53 2.50", "H74": "Si81 1.48", "Si81": "H82 1.47, H83 1.47, H74 1.48, Cl85 2.07", "Cl84": "Ge50 2.21"}, "loewdin_charges_e": {"Ge50": 0.3, "H74": -0.11, "Si81": 0.76, "Cl84": -0.26, "mean of all atoms": 0.03}, "gap_eV": {"r²SCAN+rVV10": 1.4, "HSE06-D3(BJ)": 1.8}, "dipole_e_Å": -0.35}, {"state": "the surface after the step", "is": "a minimum", "lengths_Å": {"Ge50–Cl84": 2.19}, "stiff_vibrations_per_cm": [2066], "bonded_neighbours_Å": {"Ge50": "Cl84 2.19, Ge42 2.45, Ge47 2.45, Ge53 2.51", "Cl84": "Ge50 2.19"}, "loewdin_charges_e": {"Ge50": 0.31, "Cl84": -0.27, "mean of all atoms": 0.03}, "gap_eV": {"r²SCAN+rVV10": 1.4, "HSE06-D3(BJ)": 1.79}, "band_edges_from_the_vacuum_eV": {"r²SCAN+rVV10": {"highest_filled": -5.23, "lowest_empty": -3.83}, "HSE06-D3(BJ)": {"highest_filled": -5.42, "lowest_empty": -3.63}}, "dipole_e_Å": -0.23}, {"state": "the leaving gas", "is": "a molecule of SiH₃Cl", "lengths_Å": {"Si81–H74": 1.48}, "stiff_vibrations_per_cm": [2247, 2256, 2256], "bonded_neighbours_Å": {"H74": "Si81 1.48", "Si81": "H82 1.48, H74 1.48, H83 1.48, Cl85 2.05"}, "loewdin_charges_e": {"H74": -0.08, "Si81": 0.8, "mean of all atoms": 0.06}, "homo_lumo_gap_eV": {"r²SCAN+rVV10": 7.31, "HSE06-D3(BJ)": 7.87}}]}, "structures": {"about": "Positions in Å of the reacting groups and the atoms that hold them, with the vacuum along +z. The slab is periodic in its plane, so two bonded atoms may be printed a cell apart. The minima and saddles are r²SCAN+rVV10's.", "the path's start": "Ge42 7.16 6.99 14.01; Ge47 9.99 9.81 14.01; Ge50 9.05 7.93 15.25; Ge53 10.80 6.17 15.24; H74 8.72 8.25 16.71; Si81 7.40 10.38 18.14; H82 7.95 10.77 16.83; H83 6.73 11.49 18.84; Cl84 8.94 9.73 19.31; Cl85 6.05 8.86 17.87", "the saddle": "Ge42 7.14 6.98 13.99; Ge47 10.00 9.88 14.03; Ge50 9.13 7.89 15.18; Ge53 10.86 6.08 15.25; H74 7.95 7.80 16.62; Si81 7.74 8.87 17.72; H82 7.89 10.27 17.29; H83 7.88 8.46 19.12; Cl84 10.21 8.71 17.54; Cl85 5.63 8.63 17.45", "the path's end": "Ge42 7.12 6.98 14.01; Ge47 10.00 9.85 13.98; Ge50 9.05 7.93 15.18; Ge53 10.82 6.16 15.25; H74 5.40 8.52 16.98; Si81 5.59 8.55 18.45; H82 6.34 9.75 18.86; H83 6.22 7.31 18.93; Cl84 8.63 8.50 17.27; Cl85 3.72 8.67 19.32"}, "run_times": ["search for the step's paths with the learned potential PET-MAD and D3(BJ) (85 atoms): 2,045 s on 16 vCPUs (AMD EPYC).", "first guesses at the step's saddles with the learned potential PET-MAD and D3(BJ) (85 atoms): 315 s on 16 vCPUs (AMD EPYC).", "searches for saddles and their ends with a learned potential, and not DFT, 3 runs (85 atoms): 32 to 146 s each on one shared H100.", "turning groups about their bonds, with no energies: 2 s on 4 vCPUs (Intel Xeon).", "relaxations with a learned potential, and not DFT, 2 runs (80 to 85 atoms): 15 to 43 s each on one shared H100.", "checks of the proposed structures with the learned potential PET-MAD and D3(BJ), 2 runs (85 atoms): 71 to 81 s each on 8 vCPUs (AMD EPYC, Intel Xeon).", "r²SCAN+rVV10 relaxation in our DFT code, with the learned potential PET-MAD choosing the steps, 8 runs (80 to 85 atoms): 43 to 337 s each on 16 vCPUs (AMD EPYC, Intel Xeon).", "r²SCAN+rVV10 single point in our DFT code, with a search for lower electronic states, 11 runs (80 to 85 atoms): 112 to 437 s each on 16 vCPUs (AMD EPYC, AMD EPYC 9755, Intel Xeon).", "r²SCAN+rVV10 relaxation of a molecule in our DFT code, with the learned potential PET-MAD choosing the steps, 2 runs (5 atoms): 16 to 42 s each on 8 vCPUs (AMD EPYC, Intel Xeon).", "r²SCAN+rVV10 single point of a molecule in our DFT code, with a search for lower electronic states, 2 runs (5 atoms): 19 to 38 s each on 8 vCPUs (AMD EPYC, AMD EPYC 9755).", "r²SCAN+rVV10 search for saddles and their ends in our DFT code, with the learned potential PET-MAD choosing the steps (85 atoms): 1,449 s on 16 vCPUs (AMD EPYC).", "search for the lowest product with the learned potential PET-MAD and D3(BJ) (85 atoms): 111 s on 16 vCPUs (AMD EPYC).", "rev-vdW-DF2 single point of a molecule in our DFT code, with a search for lower electronic states, 2 runs (5 atoms): 14 to 27 s each on 8 vCPUs (AMD EPYC, AMD EPYC 9755).", "RPBE single point of a molecule in our DFT code, with a search for lower electronic states, 2 runs (5 atoms): 9 to 11 s each on 8 vCPUs (AMD EPYC, AMD EPYC 9755).", "HSE06-D3(BJ) single point of a molecule in our DFT code, with a search for lower electronic states, 2 runs (5 atoms): 19 to 25 s each on 8 vCPUs (AMD EPYC, AMD EPYC 9755).", "ωB97M-V single point of a molecule in our DFT code, with a search for lower electronic states, 2 runs (5 atoms): 62 to 66 s each on 8 vCPUs (AMD EPYC, AMD EPYC 9755).", "rev-vdW-DF2 single point in our DFT code, with a search for lower electronic states (80 atoms): 61 s on 16 vCPUs (AMD EPYC).", "RPBE single point in our DFT code, with a search for lower electronic states (80 atoms): 61 s on 16 vCPUs (AMD EPYC).", "HSE06-D3(BJ) single point in our DFT code, with a search for lower electronic states (80 atoms): 19 s on one H200.", "ωB97M-V single point in our DFT code, with a search for lower electronic states (80 atoms): 48 s on one H200.", "rev-vdW-DF2 single points on 4 structures in our DFT code, with a search for lower electronic states (85 atoms): 547 s on 16 vCPUs (Intel Xeon).", "RPBE single points on 4 structures in our DFT code, with a search for lower electronic states (85 atoms): 705 s on 16 vCPUs (Intel Xeon).", "HSE06-D3(BJ) single points on 4 structures in our DFT code, with a search for lower electronic states (85 atoms): 83 s on one H100.", "ωB97M-V single points on 4 structures in our DFT code, with a search for lower electronic states (85 atoms): 215 s on one H100.", "r²SCAN+rVV10 force constants by finite differences in our DFT code, 5 runs (80 to 85 atoms): 410 to 1,434 s each on 16 vCPUs (AMD EPYC, AMD EPYC 9755, Intel Xeon).", "r²SCAN+rVV10 force constants by finite differences in our DFT code, 2 runs (5 atoms): 94 to 112 s each on 8 vCPUs (AMD EPYC, AMD EPYC 9755).", "single points of a molecule or a capped cluster in HSE06-D3(BJ), ωB97M-V, r²SCAN+rVV10, in a triple-zeta basis, in our DFT code, 7 runs (5 to 19 atoms): 5 to 32 s each on 8 vCPUs (AMD EPYC, AMD EPYC 9755).", "CCSD(T) of a molecule or a capped cluster in a triple-zeta basis, with MP2 in a quadruple-zeta one, in our DFT code, 2 runs (14 atoms): 112 to 145 s each on 16 vCPUs (Intel Xeon).", "CCSD(T) of a molecule or a capped cluster in a triple-zeta basis, with MP2 in a quadruple-zeta one, in our DFT code, 2 runs (5 atoms): 6 to 8 s each on 8 vCPUs (AMD EPYC, AMD EPYC 9755).", "CCSD(T) of a molecule or a capped cluster in a triple-zeta basis, with MP2 in a quadruple-zeta one, in our DFT code, 3 runs (19 atoms): 51 to 187 s each on 32 vCPUs (AMD EPYC, Intel Xeon)."]}